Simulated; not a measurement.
{"formula": "CsCuAmS3", "space_group": "Cmcm", "property": "magnetic ground state among collinear orders", "method": {"name": "r²SCAN+rVV10", "program": "dft", "known_error": "On compounds of Ce, Yb and the actinides in our tests, it told rightly whether a magnet has a net moment or is an antiferromagnet in 29 of 41, and gave moments to 30 of 43 that have no magnetic order."}, "notes": ["The moments are spins alone, and a site's is that within a sphere whose radius is about 0.4 of its atom's shortest bond.", "A label such as S1 counts that element's sites, in the structure's order.", "The values with spin–orbit coupling rest on a further run, with no atom moved and the spins started along c. All the others leave it out.", "The polarisation is averaged over about 0.1 eV.", "Nearly all the compounds of Am from which the hull is built are copies of like elements' compounds, so a missing competing phase is likelier than usual.", "A partly filled 5f shell has several states in r²SCAN, and a calculation can end in one that is up to 0.1 eV per atom above the lowest, with another gap and another ranking of the magnetic orders. In our tests against measurement, r²SCAN bound trivalent americium too weakly, by about 0.8 eV for each Am atom, and tetravalent by 0.4. So it can make americium divalent where it really isn't.", "The moments on americium are the spins alone, without the orbital moment. In trivalent americium, the usual kind, the orbital moment cancels the spin, so americium may really have no moment.", "r²SCAN+rVV10 can give a metal moments that are too large, or that the real one lacks, and can choose the wrong order."], "caution": "Some of these results are doubtful; see the notes after them.", "values": {"magnetic_order": "ferromagnetic", "kind_of_order_is_decided_in_this_method": false, "net_moment_μB_per_formula_unit": 5.0, "magnetisation_T": 0.37, "site_moments_μB": {"Cu": -0.24, "Am": 5.57, "S1": -0.17, "S2": -0.18}, "spin_polarisation_at_fermi_level_percent": 100, "whole_band_gap_of_the_insulating_spin_eV": 2.95, "with_spin_orbit": {"sizes_of_spin_moments_μB": {"Cu": 0.21, "Am": 5.32, "S": 0.15}, "net_spin_moment_μB_per_formula_unit": 4.86}, "without_it_on_the_same_k_points": {"sizes_of_spin_moments_μB": {"Cu": 0.24, "Am": 5.56, "S": 0.17}, "net_spin_moment_μB_per_formula_unit": 5.0}, "list_of_orders": [{"order": "spins opposed in none of the Am–Am pairs at 3.98 Å, none at 5.18 Å and all at 7.81 Å", "energy_meV_per_magnetic_atom": 0.0}, {"order": "parallel spins", "energy_meV_per_magnetic_atom": 0}, {"order": "spins opposed in half of the Am–Am pairs at 3.98 Å, none at 5.18 Å and 1/4 at 7.81 Å", "energy_meV_per_magnetic_atom": 42}, {"order": "spins opposed in none of the Am–Am pairs at 3.98 Å, half at 5.18 Å and none at 7.81 Å", "energy_meV_per_magnetic_atom": 64}, {"order": "spins opposed in none of the Am–Am pairs at 3.98 Å, all at 5.18 Å and none at 7.81 Å", "energy_meV_per_magnetic_atom": 138}]}, "structure": {"cell": {"a": 3.98, "b": 15.099, "c": 10.357}, "sites": [["Cs", "4c", 0, 0.2623, 0.25], ["Cu", "4c", 0, 0.5397, 0.25], ["Am", "4a", 0, 0, 0], ["S", "4c", 0, 0.9517, 0.25], ["S", "8f", 0, 0.3844, 0.5611]], "relaxed_in": "r²SCAN+rVV10", "starting_structure": "a guess, made by putting other elements into another crystal's structure, with its cell estimated from like compounds, by learned potentials and a fit to DFT's volumes"}, "ground_state": {"method": "r²SCAN+rVV10", "program": "dft", "energy_above_hull_meV_per_atom": 0}, "notes_on_the_results": {"notes": ["By their coarse meshes of k-points, the list's energies can be several meV off.", "The magnetic order is undecided, since the lowest states are too close to rank with confidence. One of them has opposed spins and no net moment, and the values are for another. The pairs that S bridges at over 140° are Am–S–Am at 5.18 Å (149°), all parallel.", "No state is clearly lower than this one, of those found from ten collinear starts. The list's distances and energies, per Am, are from rougher runs with fewer k-points, on the structure relaxed from parallel spins. With the full k-points, and relaxed only where that promised a gain, the best other state lies 0.2 meV per Am lower. That is so slight that parallel spins are shown by convention. The list leaves out further states, from +64 up.", "It is a half-metal, with its gap in the minority spin. r²SCAN puts the filled 5f levels of americium too high and the empty ones too low, which can close a gap, and then makes its magnetic order and spin polarisation unreliable."]}}